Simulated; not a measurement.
{"title": "Diffusion of Mg through Nb₄N₃, by Nb vacancies", "series": ["Guests in Nb₄N₃, on the Nb site", "Mg in conducting nitrides, on a metal's site"], "method": "Plane-wave PAW DFT in our DFT code, in a neutral periodic cell of the ideal crystal, of fixed size, at 0 K, with no zero-point energy or spin–orbit coupling. The learned potential PET-OMat-S 1.0 proposed starting structures, and gives none of the values. r²SCAN relaxed them with quicker settings: a 2×2×2 k-mesh, a smearing of 0.2 eV, coarser grids, larger cores for a host's late metals, and plane waves that fade out around 390 eV. r²SCAN's energies are single points at those structures, on a 6×6×6 mesh (interpolated from a coarser one) with that cutoff at 510 eV and a search for lower electronic and magnetic states, and are extrapolated from a smearing of 0.1 eV to none. PBEsol, RPBE and optB86b-vdW gave single points on the coarse mesh, with spin only where r²SCAN has moments and with those structures stretched to each one's own lattice, and take r²SCAN's correction for the mesh.", "search": "The potential found 22 forms and tried 71 paths between them. r²SCAN then made 17 relaxations, screened the saddles that could matter by single points, and made 10 climbing-image elastic bands, from bent starts. No saddle's vibrations were calculated. The search allows one vacancy, within 5.5 Å of the guest, and at most one host atom on a wrong site, so it leaves out clusters of vacancies. This is diffusion through the perfect lattice, while in a real film grain boundaries are often much faster.", "definitions": "The migration barrier is the highest saddle of the lowest path found on which the guest can travel without end, over the defect's lowest form. The pair has to travel as a whole, so the vacancy must also get round the guest, or leave it and come back. A binding energy is positive where the two attract. The activation energies are the highest saddle over the lone guest on its site, with and without the cost of making the vacancy, and hold at low temperature while few guests are paired. But where a vacancy costs less than the binding energy, most guests on these sites are paired in equilibrium, so the one with equilibrium vacancies counts from the pair, and equals the migration barrier. Clusters aren't allowed for. A guest that prefers another sort of site has to pay that difference too. A removed host atom goes to a reservoir at either of two limits. Each is where the host meets that pure element (body-centred cubic Nb; N₂ gas) or, if that comes first, where the other element's vacancies cost nothing. Each method has its own limits, which are named as in r²SCAN. These are outer bounds, which ignore antisites, the host's other compounds and any that the guest would form. A relaxation volume is by how much the defect would swell the crystal at a fixed shape (which the bulk modulus also assumes), and directions are on the conventional cell's three axes.", "known_errors": "Against measurements, the main method's activation energies with equilibrium vacancies, taken at a pure element's chemical potential or midway between the two and not at these records' narrower limits, were 51% off on average (2.25 eV, and at worst 101% too high, for Mo in MoSi₂) for 10 cases in TiC, ZrC, NbC, NiAl, MoSi₂, TiSi₂, CoSi₂ and TiN, and 9 were too high. That misses our mark for the values. The other functionals erred alike. The cell's size and the search's limits explain a part. The rest, which wasn't tested, is probably that real samples are off stoichiometry, and diffuse by clusters of defects or along boundaries. So diffusion in a real film may be many decades faster. The barrier wasn't checked apart from the other terms. In tests, a final mesh 1.6 times as dense moved 9 barriers by 0.01 eV on average (0.4% of their size, and 0.03 eV at most), and 21 vacancies' formation energies by 0.03 eV on average (1.4% of their size, and 0.13 eV at most). Cells of twice the size moved 14 barriers by 0.09 eV on average (3.0% of their size, and 0.39 eV at most), and 12 vacancies' formation energies by 0.07 eV on average (2.3% of their size, and 0.29 eV at most). VASP in our DFT code's place moved 7 barriers by 0.01 eV on average (0.3% of their size, and 0.02 eV at most), and 4 vacancies' formation energies by 0.01 eV on average (0.3% of their size, and 0.02 eV at most). The search can miss a lower path or form. Of 53 routes that a test searched again, twice as hard and with other potentials, 4 ended with a saddle or a resting form over 0.1 eV lower, and 2 with one that much higher, by up to 23% of the barrier. Binding energies are less sure in proportion. The denser mesh moved 7 of them by 0.03 eV on average (9% of their size, and 0.06 eV at most), and the larger cells moved 10 by 0.04 eV (10%, and 0.14 eV at most).", "host": {"name": "Nb₄N₃", "structure": "Nb₄N₃ type, which is rock salt with ordered vacancies on a quarter of the nitrogen sites", "space_group": "I4/mmm (139)", "r²SCAN lattice constants, Å": [4.396, 4.396, 8.615], "r²SCAN bulk modulus, GPa": 299, "supercell": "112 sites, at least 12.31 Å from their images", "formation energy, eV per atom": {"r²SCAN": -1.13, "PBEsol": -1.17, "RPBE": -0.84, "optB86b-vdW": -1.16}, "r²SCAN mean Bader charges, e": {"Nb": 1.36, "N": -1.82}, "r²SCAN chemical potentials, in eV from the pure elements'": {"Nb-rich (where N vacancies cost nothing)": {"Nb": -0.1, "N": -2.51}, "N-rich (where Nb vacancies cost nothing)": {"Nb": -1.73, "N": -0.34}}}, "values": {"migration barrier, eV": {"r²SCAN": 3.64, "PBEsol": 3.5, "RPBE": 3.37, "optB86b-vdW": 3.42}, "vacancy's formation energy, eV": {"against pure Nb": {"r²SCAN": 1.73, "PBEsol": 2.21, "RPBE": 1.45, "optB86b-vdW": 2.07}, "Nb-rich (where N vacancies cost nothing)": {"r²SCAN": 1.63, "PBEsol": 2.2, "RPBE": 1.37, "optB86b-vdW": 2.05}, "N-rich (where Nb vacancies cost nothing)": {"r²SCAN": 0.0, "PBEsol": 0.16, "RPBE": 0.0, "optB86b-vdW": 0.04}}, "activation energy with equilibrium vacancies, eV": {"Nb-rich (where N vacancies cost nothing)": {"r²SCAN": 5.13, "PBEsol": 5.63, "RPBE": 4.65, "optB86b-vdW": 5.39}, "N-rich (where Nb vacancies cost nothing)": {"r²SCAN": 3.64, "PBEsol": 3.59, "RPBE": 3.37, "optB86b-vdW": 3.42}}, "binding energy of the lowest pair, eV": {"r²SCAN": 0.14, "PBEsol": 0.07, "RPBE": 0.09, "optB86b-vdW": 0.08}, "activation energy at a fixed concentration of vacancies, eV": {"r²SCAN": 3.5, "PBEsol": 3.43, "RPBE": 3.28, "optB86b-vdW": 3.35}, "the path's highest hop that moves the guest": {"in which": "the guest moves 2.88 Å", "its top over the lowest pair, eV": {"r²SCAN": 2.49, "PBEsol": 2.48, "RPBE": 2.28, "optB86b-vdW": 2.45}}, "directions": "That barrier is for travel within the (0 0 1) plane or any equivalent. A vacancy that goes further than 5.5 Å from the guest wasn't tried, and might open more directions at that barrier.", "migration barrier in all three dimensions (an upper bound), eV": {"r²SCAN": 4.56, "PBEsol": 4.6, "RPBE": 4.22, "optB86b-vdW": 4.47}, "agreement": "r²SCAN, PBEsol, RPBE and optB86b-vdW put the migration barrier from 3.37 to 3.64 eV, a spread of 7% of r²SCAN's value."}, "rates": {"about": "Each is log₁₀ of a rate in s⁻¹, as ν exp(−E/kT) with that functional's energy. ν is 4.5 THz, the frequency in a sine-shaped well of the limiting hop's r²SCAN height, length and mass. That leaves out the entropy and the number of equivalent hops, which can add two or more decades, and an error of 0.1 eV is 0.75 decades at 400 °C.", "one pair's passages over the highest saddle": {"100 °C": {"r²SCAN": -36.5, "PBEsol": -34.6, "RPBE": -32.9, "optB86b-vdW": -33.6}, "400 °C": {"r²SCAN": -14.6, "PBEsol": -13.5, "RPBE": -12.6, "optB86b-vdW": -13.0}, "800 °C": {"r²SCAN": -4.4, "PBEsol": -3.8, "RPBE": -3.2, "optB86b-vdW": -3.4}}}, "the lowest form, in r²SCAN": {"form": "The guest is on a site of Nb, 0.0 Å from its centre. Empty site: Nb (4.2 Å from the guest).", "guest's nearest atoms' distances, Å": {"N": [2.17, 2.17, 2.17, 2.17, 2.21]}, "guest's moment, μB": 0.0, "relaxation volume, Å³": -4.1, "atoms around the guest (x y z from it, Å)": "N 0.00 2.17 0.07; N -2.17 0.00 0.07; N 2.17 0.00 0.07; N 0.00 -2.17 0.07; N 0.00 0.00 2.21; Nb -2.19 2.19 0.16; Nb 2.19 2.19 0.16; Nb -2.19 -2.19 0.16; Nb 2.19 -2.19 0.16; Nb 0.00 2.29 -2.11; Nb -2.29 0.00 -2.11; Nb 2.29 0.00 -2.11; Nb 0.00 -2.29 -2.11; Nb 0.00 2.20 2.22; Nb 2.20 0.00 2.22; Nb -2.20 0.00 2.22; Nb 0.00 -2.20 2.22"}, "the highest saddle, in r²SCAN": {"on a hop in which": "an atom of Nb moves 2.99 Å", "that atom's nearest atoms' distances, Å": {"N": [2.05, 2.37, 2.46], "Nb": [2.62]}, "guest's nearest atoms' distances, Å": {"N": [2.11, 2.16, 2.17, 2.17, 2.18]}, "guest's Bader charge, e": 1.71, "guest's Bader volume, Å³": 4.7, "guest's moment, μB": 0.0, "relaxation volume, Å³": -2.8, "atoms around the guest (x y z from it, Å)": "N 0.01 2.11 -0.01; N -0.01 -0.05 2.16; N 2.17 -0.02 -0.04; N -2.17 -0.05 -0.09; N 0.01 -2.18 -0.07; Nb -2.23 -0.17 2.00; Nb -2.05 2.19 0.00; Nb 2.15 -0.08 2.10; Nb 2.06 2.19 -0.10; Nb 0.01 -2.24 2.09; Nb 2.19 -2.22 0.01; Nb 0.00 2.19 -2.27; Nb 2.26 -0.02 -2.21; Nb -2.23 -0.04 -2.24; Nb -2.18 -2.29 -0.03; Nb 0.01 -2.28 -2.23"}, "path": {"about": "Energies here are r²SCAN's with the quicker settings, over form A, which is the lowest with the final ones. These hops can be repeated without end, and each round advances the guest by 2.2 Å along [1 0 0] on average.", "forms": {"A": {"energy, eV": 0.0, "form": "The guest is on a site of Nb, 0.0 Å from its centre. Empty site: Nb (4.2 Å from the guest)."}, "B": {"energy, eV": 0.14, "form": "The guest is on a site of Nb, 0.06 Å from its centre. Empty site: Nb (5.3 Å from the guest)."}, "C": {"energy, eV": 1.05, "form": "The guest is on a site of Nb, 0.14 Å from its centre. Empty site: Nb (3.0 Å from the guest)."}, "D": {"energy, eV": 0.71, "form": "The guest is on a site of Nb, 0.06 Å from its centre. Empty site: Nb (5.4 Å from the guest)."}, "E": {"energy, eV": 0.41, "form": "The guest is on a site of Nb, 0.12 Å from its centre. Empty site: Nb (3.0 Å from the guest)."}}, "hops": [{"from": "B", "to": "C", "in which": "an atom of Nb moves 2.99 Å", "top, eV": 3.64}, {"from": "C", "to": "B", "in which": "an atom of Nb moves 2.99 Å", "top, eV": 3.64}, {"from": "B", "to": "D", "in which": "an atom of Nb moves 3.0 Å", "top, eV": null, "note": "Its top wasn't converged in DFT, but was judged to lie below the highest."}, {"from": "D", "to": "E", "in which": "an atom of Nb moves 3.01 Å", "top, eV": 3.62}, {"from": "E", "to": "E", "in which": "the guest moves 2.88 Å", "top, eV": 2.48}, {"from": "E", "to": "D", "in which": "an atom of Nb moves 3.01 Å", "top, eV": 3.62}, {"from": "D", "to": "B", "in which": "an atom of Nb moves 3.0 Å", "top, eV": null, "note": "Its top wasn't converged in DFT, but was judged to lie below the highest."}]}, "run_times": ["r²SCAN relaxation of the perfect supercell, in our DFT code (112 atoms): 61 s on 16 vCPUs (AMD EPYC).", "r²SCAN single points at the full cutoff, on the fine mesh with a search for lower electronic states, and on the coarse mesh, in our DFT code, 2 runs (111 to 112 atoms): 877 to 1,091 s each on 16 vCPUs (AMD EPYC).", "single points in PBEsol, RPBE, optB86b-vdW, in our DFT code, 2 runs (111 to 112 atoms): 123 to 143 s each on 8 vCPUs (AMD EPYC).", "relaxations of a reference crystal or molecule in each functional, in our DFT code, 8 runs (1 to 7 atoms): 6 to 106 s each on 8 vCPUs (AMD EPYC).", "a search for forms and paths with the learned potential PET-OMat-S 1.0, which only proposes structures (111 atoms): 383 s on 8 vCPUs (AMD EPYC).", "a stretch of the search for the lowest path, which is many r²SCAN relaxations and elastic bands, in our DFT code (111 atoms): 251 s on one H100.", "r²SCAN single points at the full cutoff, on the fine mesh with a search for lower electronic states, and on the coarse mesh, in our DFT code, 7 runs (111 to 112 atoms): 42 to 59 s each on one H100.", "single points in PBEsol, RPBE, optB86b-vdW, in our DFT code, 2 runs (111 to 112 atoms): 10 to 52 s each on one H100.", "a search for single sites' forms with the learned potential PET-OMat-S 1.0, which only proposes structures, 2 runs (111 to 112 atoms): 93 to 933 s each on 4 vCPUs (AMD EPYC).", "r²SCAN relaxations of one site, in our DFT code, 2 runs (111 to 112 atoms): 215 to 590 s each on 8 vCPUs (AMD EPYC, AMD EPYC 9755)."]}